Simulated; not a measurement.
{"formula": "La2NiS", "space_group": "Cmcm", "property": "optical response and colour of a metal", "method": {"name": "r²SCAN", "program": "dft", "known_error": "In our tests on 21 metals, its reflectance near 633 nm missed the measured one by 4 percentage points in the median, but by 19 to 28 in copper, TiN and AuAl₂, and in an earlier test by 38 in VN."}, "notes": ["The spectrum is that of independent particles, without local fields or spin–orbit coupling. The free electrons' damping isn't calculated, but taken as 0.1 eV. The transitions between bands are smeared by 0.1 eV, and their lifetimes, which would smooth peaks and dips, are left out.", "A reflectance is a flat surface's at normal incidence, and the colour is that of its mirror reflection in daylight. They and ε are means over polarisations. The film is free-standing and has that mean ε, and the sunlight is AM1.5G. The sphere is far smaller than the wavelength, and a value for a range is a mean over photon energy.", "r²SCAN misplaces the f levels of La, so the transitions from or to them are unreliable.", "The lowest plasmon is taken as the first energy at which ε₁ rises through zero with an ε₂ under 2, or under 5 if that zero is sharp. The strongest peak of energy loss can lie far higher. Over 8 eV ε₁ often grazes zero, so the plasmon can be many eV wide, and another zero could have counted. Its energy hasn't been tested against measurement."], "structure": {"cell": {"a": 3.999, "b": 23.523, "c": 4.216}, "sites": [["La", "4c", 0, 0.0631, 0.25], ["La", "4c", 0, 0.3134, 0.25], ["Ni", "4c", 0, 0.4675, 0.25], ["S", "4c", 0, 0.1889, 0.25]], "relaxed_in": "r²SCAN", "starting_structure": "a calculated one from the Alexandria database"}, "values": {"unscreened_plasma_energy_of_free_electrons_eV": 3.11, "least_unscreened_plasma_energy_over_polarisations_eV": 1.73, "polarisation_of_plasmon_and_onset": "along c", "lowest_plasmon_eV": 11.9, "interband_onset_eV": null, "reflectance_percent": {"450 nm": 41, "550 nm": 48, "633 nm": 54, "650 nm": 55}, "permittivity_at_633_nm": {"ε1": -4.2, "ε2": 12}, "interband_ε2": {"0.5 eV": 49, "0.75 eV": 32, "1 eV": 24, "1.25 eV": 18, "1.5 eV": 15, "2 eV": 11, "3 eV": 6.6, "5 eV": 4.9}, "plasmonic_quality_−ε1/ε2_at_633_nm": 0.36, "colour_CIELAB": {"L*": 75, "a*": 3, "b*": 8, "C*": 8}, "sunlight_absorbed_by_an_opaque_piece_percent": 44, "daylight_through_a_10_nm_film_percent": 42, "width_of_hyperbolic_range_eV": 0.0, "absorption_of_a_small_sphere_in_water_um2_per_um3": {"400 to 700 nm": 29, "700 to 1350 nm": 7.2}, "mean_interband_ε2_from_800_to_2500_nm": 26}, "ground_state": {"method": "r²SCAN", "program": "dft", "energy_above_hull_meV_per_atom": 48, "magnetic_order": "none"}, "notes_on_the_results": {"notes": ["The free electrons' plasma energy is 3.11 eV (3.4 along a, 1.7 along b and 3.8 along c). The plasmon is given for light polarised along c, where the crystal conducts best. That polarisation's ε₁ first rises through zero at 3.46 eV, but with an ε₂ of 3.9 that is too damped to count as a plasmon. With such a loss a zero counts only if its width is under a fifth of its energy, and this one's width is 1.12 eV. The lowest zero that is sharp, or has little loss, is the plasmon at 11.90 eV. By axis, the lowest plasmons are: none under 8 eV (a zero at 3.19 eV is too damped) along a, 7.88 eV (a zero at 0.29 eV is too damped) along b and none under 8 eV (a zero at 3.46 eV is too damped) along c.", "Up to 8 eV, the mean ε₂ of the transitions between bands has a local peak of 6.3 at 5.7 eV. For light polarised along c, the ε₂ of the transitions between bands is already over 1 at 0.3 eV, the lowest energy that is looked at, so no onset is given. A clear window, in which it stays under 1 just above the plasmon, is looked for only where the plasmon lies under 5 eV.", "At 633 nm, depending on the polarisation, it reflects 54% along a, 51% along b and 58% along c, a contrast of 7 points.", "Between 0.5 and 5 eV, a small sphere of it in water absorbs with its most prominent peak at 3.12 eV, where its cross-section for each volume is 48 μm² per μm³ and ε is −1.7 + 4.6i for the polarisation that absorbs most. The sphere's plasmon needs ε₁ near −3.5 and a small ε₂.", "From 0.3 eV, the lowest energy that is looked at, to 1.79 eV, ε₁ is negative for one polarisation and positive for another, and that is the widest of several such stretches. But to count as hyperbolic it has to be larger in size than ε₂ in both, and no such range is 0.05 eV wide. Within that stretch it comes nearest at 1.16 eV, where ε is −15 + 26i along a, 9.0 + 20i along b and −24 + 20i along c."]}, "run_times": {"this_property": ["r²SCAN single point with independent-particle optics (8 atoms, 432 k-points, 162 bands, k·p interpolation between the k-points): 1.9 min on 4 vCPUs (Intel Xeon 6975P-C)."]}}